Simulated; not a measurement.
{"formula": "Na2MgSiO4", "space_group": "Pc", "property": "infrared spectrum", "method": {"name": "r²SCAN, from the harmonic vibrations at Γ and the Born charges", "program": "dft", "known_error": "In our tests of r²SCAN on 200 measured infrared and Raman lines of 41 crystals, half of the frequencies were within 1.6% and nine in ten within 7%, soft ones worst, but no intensity was compared with a measurement."}, "notes": ["By symmetry, the optical modes are 22A′ + 23A″, seen in both Raman and infrared spectra.", "Only a few kinds of bond are examined in naming a mode's motion, so it may also stretch others.", "The lines are at their harmonic, transverse frequencies. Stability away from Γ wasn't calculated. Intensities are areas, averaged over directions and for a mole of the formula as it's written. A relative one has the largest as 100. Brackets give the direction of the field that is absorbed. Only the main shares of the kinetic energy are given.", "The remaining notes are on the crystal's structure and ground state.", "The gap in r²SCAN is typically 20 to 30% too narrow, by our tests."], "caution": "Some of these results are doubtful; see the notes after them.", "values": {"infrared_active_lines": 45, "strongest_line_cm-1": 903, "its_intensity_km_per_mol": 684, "total_intensity_km_per_mol": 3688, "highest_polar_longitudinal_frequency_cm-1": 996, "lines": [{"frequency_cm-1": 117, "symmetry": "A″ (∥ b)", "relative_intensity": 0, "raman_active": true, "kinetic_energy": "O 51%, Na 32%"}, {"frequency_cm-1": 127, "symmetry": "A′ (⊥ b)", "relative_intensity": 0, "raman_active": true, "kinetic_energy": "Na 55%, O 33%"}, {"frequency_cm-1": 132, "symmetry": "A″ (∥ b)", "relative_intensity": 0, "raman_active": true, "kinetic_energy": "O 46%, Na 40%"}, {"frequency_cm-1": 158, "symmetry": "A″ (∥ b)", "relative_intensity": 0, "raman_active": true, "kinetic_energy": "Na 94%"}, {"frequency_cm-1": 175, "symmetry": "A′ (⊥ b)", "relative_intensity": 0, "raman_active": true, "kinetic_energy": "O 50%, Na 34%"}, {"frequency_cm-1": 186, "symmetry": "A″ (∥ b)", "relative_intensity": 0, "raman_active": true, "kinetic_energy": "O 57%, Na 34%"}, {"frequency_cm-1": 189, "symmetry": "A′ (⊥ b)", "relative_intensity": 7, "raman_active": true, "kinetic_energy": "Na 74%, O 20%"}, {"frequency_cm-1": 190, "symmetry": "A″ (∥ b)", "relative_intensity": 0, "raman_active": true, "kinetic_energy": "Na 73%, O 17%"}, {"frequency_cm-1": 194, "symmetry": "A′ (⊥ b)", "relative_intensity": 3, "raman_active": true, "kinetic_energy": "Na 68%, O 20%"}, {"frequency_cm-1": 211, "symmetry": "A″ (∥ b)", "relative_intensity": 0, "raman_active": true, "kinetic_energy": "O 45%, Na 23%, Si 18%"}, {"frequency_cm-1": 213, "symmetry": "A′ (⊥ b)", "relative_intensity": 9, "raman_active": true, "kinetic_energy": "Na 84%"}, {"frequency_cm-1": 224, "symmetry": "A″ (∥ b)", "relative_intensity": 8, "raman_active": true, "kinetic_energy": "Na 66%, O 19%"}, {"frequency_cm-1": 224, "symmetry": "A′ (⊥ b)", "relative_intensity": 8, "raman_active": true, "kinetic_energy": "Na 72%"}, {"frequency_cm-1": 231, "symmetry": "A″ (∥ b)", "relative_intensity": 5, "raman_active": true, "kinetic_energy": "Na 58%, O 32%"}, {"frequency_cm-1": 245, "symmetry": "A′ (⊥ b)", "relative_intensity": 7, "raman_active": true, "kinetic_energy": "O 49%, Na 40%"}, {"frequency_cm-1": 247, "symmetry": "A″ (∥ b)", "relative_intensity": 3, "raman_active": true, "kinetic_energy": "Na 70%, O 27%"}, {"frequency_cm-1": 254, "symmetry": "A′ (⊥ b)", "relative_intensity": 6, "raman_active": true, "kinetic_energy": "O 50%, Na 39%"}, {"frequency_cm-1": 284, "symmetry": "A′ (⊥ b)", "relative_intensity": 1, "raman_active": true, "kinetic_energy": "Na 58%, O 29%"}, {"frequency_cm-1": 290, "symmetry": "A″ (∥ b)", "relative_intensity": 4, "raman_active": true, "kinetic_energy": "O 42%, Na 28%, Mg 20%"}, {"frequency_cm-1": 309, "symmetry": "A″ (∥ b)", "relative_intensity": 0, "raman_active": true, "kinetic_energy": "O 53%, Na 29%"}, {"frequency_cm-1": 332, "symmetry": "A′ (⊥ b)", "relative_intensity": 0, "raman_active": true, "kinetic_energy": "O 76%, Mg 16%"}, {"frequency_cm-1": 351, "symmetry": "A′ (⊥ b)", "relative_intensity": 11, "raman_active": true, "kinetic_energy": "O 66%, Mg 28%", "motion": "bends SiO₄ groups"}, {"frequency_cm-1": 351, "symmetry": "A″ (∥ b)", "relative_intensity": 3, "raman_active": true, "kinetic_energy": "O 50%, Mg 28%"}, {"frequency_cm-1": 384, "symmetry": "A′ (⊥ b)", "relative_intensity": 1, "raman_active": true, "kinetic_energy": "O 89%", "motion": "turns SiO₄ groups"}, {"frequency_cm-1": 388, "symmetry": "A″ (∥ b)", "relative_intensity": 3, "raman_active": true, "kinetic_energy": "O 85%", "motion": "bends SiO₄ groups"}, {"frequency_cm-1": 394, "symmetry": "A′ (⊥ b)", "relative_intensity": 20, "raman_active": true, "kinetic_energy": "Mg 52%, O 35%"}, {"frequency_cm-1": 403, "symmetry": "A″ (∥ b)", "relative_intensity": 17, "raman_active": true, "kinetic_energy": "Mg 47%, O 45%"}, {"frequency_cm-1": 424, "symmetry": "A′ (⊥ b)", "relative_intensity": 18, "raman_active": true, "kinetic_energy": "Mg 44%, O 40%, Si 16%"}, {"frequency_cm-1": 447, "symmetry": "A″ (∥ b)", "relative_intensity": 12, "raman_active": true, "kinetic_energy": "Mg 52%, O 45%", "motion": "stretches Mg–O"}, {"frequency_cm-1": 474, "symmetry": "A′ (⊥ b)", "relative_intensity": 6, "raman_active": true, "kinetic_energy": "O 88%", "motion": "bends SiO₄ groups"}, {"frequency_cm-1": 486, "symmetry": "A″ (∥ b)", "relative_intensity": 12, "raman_active": true, "kinetic_energy": "O 70%, Si 18%", "motion": "bends SiO₄ groups"}, {"frequency_cm-1": 547, "symmetry": "A″ (∥ b)", "relative_intensity": 4, "raman_active": true, "kinetic_energy": "O 72%, Si 21%", "motion": "bends SiO₄ groups"}, {"frequency_cm-1": 553, "symmetry": "A′ (⊥ b)", "relative_intensity": 4, "raman_active": true, "kinetic_energy": "O 52%, Mg 27%, Si 21%", "motion": "bends SiO₄ groups"}, {"frequency_cm-1": 557, "symmetry": "A″ (∥ b)", "relative_intensity": 2, "raman_active": true, "kinetic_energy": "O 58%, Mg 24%, Si 18%", "motion": "bends SiO₄ groups"}, {"frequency_cm-1": 563, "symmetry": "A′ (⊥ b)", "relative_intensity": 17, "raman_active": true, "kinetic_energy": "O 63%, Si 22%", "motion": "bends SiO₄ groups"}, {"frequency_cm-1": 582, "symmetry": "A′ (⊥ b)", "relative_intensity": 34, "raman_active": true, "kinetic_energy": "O 62%, Si 19%, Mg 19%", "motion": "bends SiO₄ groups"}, {"frequency_cm-1": 607, "symmetry": "A″ (∥ b)", "relative_intensity": 2, "raman_active": true, "kinetic_energy": "O 70%, Mg 16%", "motion": "bends SiO₄ groups"}, {"frequency_cm-1": 850, "symmetry": "A′ (⊥ b)", "relative_intensity": 4, "raman_active": true, "kinetic_energy": "O 98%", "motion": "stretches Si–O symmetrically"}, {"frequency_cm-1": 861, "symmetry": "A″ (∥ b)", "relative_intensity": 0, "raman_active": true, "kinetic_energy": "O 95%", "motion": "stretches Si–O symmetrically"}, {"frequency_cm-1": 884, "symmetry": "A′ (⊥ b)", "relative_intensity": 33, "raman_active": true, "kinetic_energy": "O 58%, Si 42%", "motion": "stretches Si–O antisymmetrically"}, {"frequency_cm-1": 897, "symmetry": "A′ (⊥ b)", "relative_intensity": 67, "raman_active": true, "kinetic_energy": "O 61%, Si 39%", "motion": "stretches Si–O antisymmetrically"}, {"frequency_cm-1": 899, "symmetry": "A″ (∥ b)", "relative_intensity": 95, "raman_active": true, "kinetic_energy": "O 58%, Si 42%", "motion": "stretches Si–O antisymmetrically"}, {"frequency_cm-1": 903, "symmetry": "A′ (⊥ b)", "relative_intensity": 100, "raman_active": true, "kinetic_energy": "O 60%, Si 40%", "motion": "stretches Si–O antisymmetrically"}, {"frequency_cm-1": 916, "symmetry": "A″ (∥ b)", "relative_intensity": 0, "raman_active": true, "kinetic_energy": "O 59%, Si 41%", "motion": "stretches Si–O antisymmetrically"}, {"frequency_cm-1": 952, "symmetry": "A″ (∥ b)", "relative_intensity": 8, "raman_active": true, "kinetic_energy": "O 59%, Si 41%", "motion": "stretches Si–O antisymmetrically"}]}, "structure": {"cell": {"a": 5.246, "b": 5.491, "c": 8.725, "beta": 126.8}, "sites": [["Na", "2a", 0, 0.1702, 0], ["Na", "2a", 0.2516, 0.3161, 0.7553], ["Mg", "2a", 0.735, 0.3147, 0.2494], ["Si", "2a", 0.483, 0.1864, 0.502], ["O", "2a", 0.1458, 0.2122, 0.4729], ["O", "2a", 0.4328, 0.2893, 0.3095], ["O", "2a", 0.5873, 0.1016, 0.0321], ["O", "2a", 0.7544, 0.3436, 0.6928]], "relaxed_in": "r²SCAN", "starting_structure": "a measured one from the Crystallography Open Database"}, "ground_state": {"method": "r²SCAN", "program": "dft", "energy_above_hull_meV_per_atom": 0, "magnetic_order": "none"}, "notes_on_the_results": {"notes": ["The second strongest line, at 899 cm⁻¹, is 95% as strong as the strongest, so a small error could make them change places.", "The Born charges, as means over directions and each element's atoms, are 1.04 for Na, 1.86 for Mg, 2.76 for Si and −1.68 for O. A line's dipole needn't follow from the mean Born charges, since their principal values run from −2.32 to −1.29 for O."]}, "run_times": {"this_property": ["r²SCAN DFPT Γ-point phonons, permittivity and Born charges with their ground state (16 atoms, 54 k-points, further k-points of its own for the field's response): 68 s on 4 vCPUs (AMD EPYC 9R45)."]}}